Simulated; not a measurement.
{"reaction": "[TaO(OH)₃(H₂O)₂] + H₃P₂O₇⁻ + H⁺ ⇌ [Ta(H₂P₂O₇)(OH)₃(H₂O)] + 2 H₂O", "what": "Exchange of hydroxide, oxide or water for H₃P₂O₇⁻, and a proton, to give Ta(V) with 1 × pyrophosphate, at a net charge of 0", "ligand": {"name": "pyrophosphate", "as_a_neutral_molecule": "H₄P₂O₇", "SMILES_without_its_movable_protons,_and_with_its_donors_numbered": "[O-:1]P([O-:2])(=[O:3])OP([O-:4])([O-:5])=[O:6]"}, "about": "An equilibrium in water at 25 °C and infinite dilution, of the sort that decides what wet etches, cleans and polishes dissolve and keep in solution. A complex here has one central atom, and is given in its lowest form found, with whatever number of bound waters that has. Ions and ligands are crossed to fill series, so many of these species would really precipitate, polymerise or react further, or form too slowly to be seen, and none of that is considered.", "series": ["Exchange of hydroxide, oxide or water for H₃P₂O₇⁻, and a proton, to give M(V) with 1 × pyrophosphate, at a net charge of 0", "Exchange of hydroxide, oxide or water for L, with a charge of −1, and a proton, to give Ta(V) with 1 × L, at a net charge of 0", "Exchange of hydroxide, oxide or water for H₃P₂O₇⁻, and a proton, to give Ta(V) with n × pyrophosphate, at a net charge of 0", "Exchange of hydroxide, oxide or water for H₃P₂O₇⁻, and a proton, to give Ta(V) with 1 × pyrophosphate, at a net charge of q"], "method": {"solvent": "There are two models of the water, both inside a continuum. The fuller one gives each solute 12 explicit outer waters, beyond any that are bound to its centre. The other has no outer waters. The continuum has no hydrogen bonds, and hydrates small or highly charged ions too weakly, so without outer waters a reaction that neutralises charge is often too favourable by many powers of ten.", "structures": "The learned potential OrbMol-v2, with a cheap continuum and corrections from DFT, searched the number of bound waters, the donors, the protons' places, the shape and the conformation. The lowest forms were then relaxed in B3LYP-D4 by PySCF, in C-PCM water with SMD's radii, with def2-SVP on H to F, def2-TZVP on heavier atoms (less the main groups' f functions), and diffuse functions on N, chalcogens and halogens. They were ranked by their free energy in ωB97M-V, the main method, less 8 kJ/mol for each bound water, which is our estimate of its gain from outer waters. The lowest was given outer waters, as were any close second and any likely form with one or two more bound waters, which may last only among outer ones. The lowest of those was then taken, by that method and the potential's vibrations, or by DFT's own where those were in doubt. It's used in every method. The model with no outer waters uses the form from which that cluster was begun, which needn't be its own lowest. Except under its clusters, a species is described below as it is with no outer waters.", "outer_waters": "The learned potential searched about 250 arrangements of the outer waters on that form, and B3LYP-D4 relaxed the whole of the likeliest cluster in which the solute keeps its protons and ligands. Its vibrations are from one-sided differences of DFT's forces, less the potential's estimate of their anharmonic error. A solute X has the chemical potential of X(H₂O)₁₂, less that of (H₂O)₁₂ at a twelfth of the liquid's concentration. One minimum so stands for the liquid's many arrangements. Bound waters may come off as it relaxes, which leaves more than 12 outer ones, and those further ones are subtracted at water's own chemical potential. The solute's conformation isn't searched again among the waters, so it may keep an inner hydrogen bond that they would really open. A free ligand, or an ion with only water's ligands, usually has the mean of two or three independent searches. Any CCSD(T) value with outer waters is ωB97M-V's, plus what CCSD(T) changes in the reaction without them, in which each proton is for this counted as H₃O⁺ less H₂O. There is none if a species has another form among the waters.", "free_energies": "All methods share the terms for nuclear motion: a rigid rotor with B3LYP-D4's unscaled harmonic vibrations, from differences of its forces, with Grimme's free-rotor entropy for modes under about 100 cm⁻¹. Small imaginary wavenumbers, which waters' nearly free turns often give, count as real. The terms include the spin's multiplicity and the symmetry number, which for a complex and its clusters is that of its donors on the nearest ideal polyhedron, halved if it's chiral and its ligand isn't. A linear complex has the whole molecule's, if that is larger. Other forms, conformers and orbital degeneracy aren't counted. Solutes are at 1 mol/L, and water is the pure liquid.", "stand_ins": "So it searched again, with a closed-shell element standing in for the centre, for the outer waters of [TaO(OH)₃(H₂O)₂], and for the outer waters of [Ta(H₂P₂O₇)(OH)₃(H₂O)]. DFT relaxed both results with the real element, and the second was taken if it was clearly lower or a new form.", "open_forms": "Where one of the free ligand's lowest forms was closed by a hydrogen bond from an acidic OH, its open conformers were searched too, and the lowest was also given outer waters, unless it lay far higher.", "energies": "Final energies are single points by PySCF, in the def2-TZVPD basis with density fitting, in SMD's continuum of water at 25 °C, with SMD18's radii for Br and I and at least 2 Å for each metal. Elements past Kr have def2's scalar-relativistic core potentials, and there is no other relativity, no spin–orbit coupling and no counterpoise correction. The second continuum is C-PCM, with 1.2 times the van der Waals radii (1.32 Å for H, and at least 2.4 Å for metals) and no surface tensions. The values in a vacuum are on the same structures. There most ions with two or more negative charges don't bind their last electrons, which only the basis holds in. CCSD(T) is a composite estimate of its basis limit in a vacuum, with ωB97M-V's solvation energy added: Hartree–Fock in quadruple zeta, MP2's correlation extrapolated from triple and quadruple zeta (both by PySCF), and Psi4's DLPNO-CCSD(T) less its local MP2 in triple zeta, with its normal cut-offs, but for a tight one on pairs and looser ones on triples. The bases are jun-cc-pV(n+d)Z for H, B to F and Al to Cl, cc-pwCVnZ for the d block, and aug-cc-pwCVnZ less its highest diffuse shell for the heavier p block, with core potentials from Cu on. The d block's outer cores and the heavier p block's d shells are correlated, and other cores are frozen. On 14 small reactions of ours, the local approximation was 0.014 eV (0.6% of their mean size) from canonical CCSD(T) on average, and at most 0.04 eV (3%), and bound every complex a little too weakly. The local approximation can err more for a metal's oxo ions than for other species. On seven such reactions it was within 0.04 eV of canonical CCSD(T) for four, and off by 1.0, 2.2 and 2.3 powers of ten for the rest, the last being for HMnO₄'s pKa with no outer waters, which it puts at −2.0 against the canonical −4.3 (about 50% off).", "water": "With outer waters, a water molecule's chemical potential is the step from (H₂O)₁₂ to (H₂O)₁₃, by the means of about 16 searches of each. Without them, it's that of one molecule in the continuum, at 55.34 mol/L.", "protons": "With outer waters, the proton's chemical potential is calculated, as the step from (H₂O)₁₂ to H⁺(H₂O)₁₂. Without them it isn't calculated: its hydration free energy is −1112.5 kJ/mol, which Tissandier and colleagues derived from measurements (as given by Kelly, Cramer and Truhlar, J. Phys. Chem. B 111, 408).", "properties": "Charges, spins and Wiberg's bond orders are of ωB97M-V's orbitals in SMD, in intrinsic atomic orbitals that are built on the free atoms' Hartree–Fock orbitals. The frontier levels are that calculation's too, where the lowest empty one is often a diffuse state, and the dipole is about the centre of mass.", "tests": "Of 464 species that were searched again with twice the starts, 13 came out over 14 kJ/mol lower with outer waters, which is 2.5 powers of ten in a constant, and 13 as much higher. The largest fall was 25 kJ/mol. Of 925 searches of outer waters on ions that had several, 1 ended over 25 kJ/mol above their middle one, or the lower of two. Such a stray is left out, but wouldn't be noticed in a complex with a ligand, which nearly always has only one. In 189 reactions with no outer waters, ωB97M-V/def2-QZVPPD was 2.9 kJ/mol from the main method on average (4.2% of their free energies' mean size). In 189 reactions with no outer waters, ωB97M-V by Psi4 was 0.9 kJ/mol from the main method on average (1.3% of their free energies' mean size).", "runs": "The runs below include those on rival forms, whose warnings needn't apply to the forms that are used."}, "doubts": ["Some of these results are doubtful; see the notes after them."], "results": [{"model": "with 12 outer waters", "equation": "[TaO(OH)₃(H₂O)₂] + H₃P₂O₇⁻ + H⁺ ⇌ [Ta(H₂P₂O₇)(OH)₃(H₂O)] + 2 H₂O", "known_error": "We found too few measured constants of this sort to check it. As a rough guide, this is the check of our binding constants. Against 553 binding constants that were measured, or follow from measured constants, ωB97M-V's values with 12 outer waters were 2.5 powers of ten off on average (50% of their mean size), with a mean error of +1.8.", "scatter": "Independent searches of one solute's outer waters scatter by about 6 kJ/mol, which here is a standard deviation of about 1.4 in the value.", "log₁₀ K of exchange": {"ωB97M-V": 6.0, "PBE0-D3(BJ)": 5.6, "r²SCAN-D4": 3.8}}, {"model": "with no outer waters", "equation": "[TaO(OH)₃(H₂O)₂] + H₃P₂O₇⁻ + H⁺ ⇌ [Ta(H₂P₂O₇)(OH)₃(H₂O)] + 2 H₂O", "known_error": "We found too few measured constants of this sort to check it. As a rough guide, this is the check of our binding constants. Against 553 binding constants that were measured, or follow from measured constants, ωB97M-V's values with no outer waters were 9.3 powers of ten off on average (185% of their mean size), with a mean error of +9.3.", "log₁₀ K of exchange": {"ωB97M-V": 14.6, "PBE0-D3(BJ)": 17.5, "r²SCAN-D4": 15.6, "LC-ωPBE-D3(BJ)": 19.0}, "in_another_continuum": {"ωB97M-V in C-PCM": 17.6}}], "free_energy's_parts_kJ_per_mol": {"ωB97M-V energy in a vacuum": -1576.0, "ωB97M-V SMD solvation": 332.7, "the protons' cited hydration": 1112.5, "B3LYP-D4 nuclear motion, with spin and symmetry": 47.6, "total with no outer waters": -83.1, "ωB97M-V change to the model with outer waters": 49.1, "total with 12 outer waters": -34.0}, "species": [{"species": "[TaO(OH)₃(H₂O)₂]", "spin": "singlet", "coordination_number": 6, "shape": "distorted octahedral", "opposite_each_other": ["H₂O and O", "H₂O and OH", "OH and OH"], "bonds_to_the_centre": [{"donor": "O", "B3LYP-D4_lengths_Å": [1.771], "ωB97M-V_bond_orders": [1.7]}, {"donor": "OH", "B3LYP-D4_lengths_Å": [1.96, 1.98, 1.981], "ωB97M-V_bond_orders": [0.83, 0.78, 0.77]}, {"donor": "H₂O", "B3LYP-D4_lengths_Å": [2.268, 2.445], "ωB97M-V_bond_orders": [0.3, 0.19]}], "ωB97M-V_charges_e": {"Ta": 1.89, "OH, on average": -0.46, "H₂O, on average": 0.16, "O": -0.81}, "most_positive_proton": {"on": "O", "ωB97M-V_charge_e": 0.441, "B3LYP-D4_bond_length_Å": 0.971}, "ωB97M-V_levels_eV": {"highest filled": -10.552, "lowest empty": 0.612}, "ωB97M-V_dipole_D": 18.75, "ωB97M-V_SMD_solvation_energy_kJ_per_mol": -246.6, "CCSD_T1_diagnostic": 0.0189, "B3LYP-D4_zero_point_energy_kJ_per_mol": 237.2, "symmetry_number": 1, "searched": {"relaxations by the learned potential": 264, "constitutions ranked by DFT": 14, "forms that DFT began to relax": 7}, "other_forms": [{"form": "[Ta(OH)₅(H₂O)]", "spin": "singlet", "shape": "octahedral", "donors": {"OH": 5, "H₂O": 1}, "free_energy_above_it_with_no_outer_waters_kJ_per_mol": {"ωB97M-V": -6.3, "PBE0-D3(BJ)": -4.6, "r²SCAN-D4": -7.1, "LC-ωPBE-D3(BJ)": -8.1}}, {"form": "[Ta(OH)₅]", "spin": "singlet", "shape": "trigonal bipyramidal", "donors": {"OH": 5}, "free_energy_above_it_with_no_outer_waters_kJ_per_mol": {"ωB97M-V": 4.1, "PBE0-D3(BJ)": -0.4, "r²SCAN-D4": 3.8, "LC-ωPBE-D3(BJ)": -0.5}}], "forms_compared_with_outer_waters": {"about": "Each is from its own search, and as DFT left it. Their free energies are by ωB97M-V and the learned potential's vibrations, and are unsure by about 10 kJ/mol. ", "forms": [{"form": "[TaO(OH)₃(H₂O)₂]", "spin": "singlet", "shape": "octahedral", "donors": {"OH": 3, "H₂O": 2, "O": 1}, "free_energy_kJ_per_mol": 0}, {"form": "[Ta(OH)₅(H₂O)]", "spin": "singlet", "shape": "octahedral", "donors": {"OH": 5, "H₂O": 1}, "free_energy_kJ_per_mol": 1}]}, "its_clusters_with_outer_waters": [{"hydrogen_bonds_given_to_the_outer_waters": 6, "hydrogen_bonds_taken_from_them": 4, "ωB97M-V_charge_on_them_e": 0.1, "B3LYP-D4_bonds_to_the_centre_Å": {"O": [1.796], "OH": [1.96, 1.962, 2.007], "H₂O": [2.196, 2.381]}, "ωB97M-V_chemical_potential_less_that_with_no_outer_waters_kJ_per_mol": -24.8}, {"hydrogen_bonds_given_to_the_outer_waters": 7, "hydrogen_bonds_taken_from_them": 6, "ωB97M-V_charge_on_them_e": 0.1, "B3LYP-D4_bonds_to_the_centre_Å": {"O": [1.787], "OH": [1.928, 1.988, 2.009], "H₂O": [2.242, 2.423]}, "ωB97M-V_chemical_potential_less_that_with_no_outer_waters_kJ_per_mol": -14.5}]}, {"species": "H₃P₂O₇⁻", "spin": "singlet", "the_ligands'_movable_protons_are_on": {"phosphoryl O": 3}, "most_positive_proton": {"on": "O", "ωB97M-V_charge_e": 0.448, "B3LYP-D4_bond_length_Å": 0.974}, "ωB97M-V_most_negative_donor's_charge_e": -1.12, "ωB97M-V_levels_eV": {"highest filled": -10.5, "lowest empty": 0.755}, "ωB97M-V_dipole_D": 11.35, "ωB97M-V_SMD_solvation_energy_kJ_per_mol": -325.2, "CCSD_T1_diagnostic": 0.0138, "B3LYP-D4_zero_point_energy_kJ_per_mol": 161.7, "symmetry_number": 1, "searched": {"relaxations by the learned potential": 440, "constitutions ranked by DFT": 2, "forms that DFT began to relax": 5}, "other_forms": [{"form": "H₃P₂O₇⁻", "spin": "singlet", "the_ligands'_movable_protons_are_on": {"phosphoryl O": 3}, "conformation": "closed by a hydrogen bond from an acidic OH to another of its oxygens", "free_energy_above_it_with_no_outer_waters_kJ_per_mol": {"ωB97M-V": -11.1, "PBE0-D3(BJ)": -15.2, "r²SCAN-D4": -14.3, "LC-ωPBE-D3(BJ)": -12.9}}], "forms_compared_with_outer_waters": {"about": "Each is from its own search, and as DFT left it. Their free energies are by ωB97M-V and the learned potential's vibrations, and are unsure by about 10 kJ/mol. ", "forms": [{"form": "H₃P₂O₇⁻", "spin": "singlet", "the_ligands'_movable_protons_are_on": {"phosphoryl O": 3}, "free_energy_kJ_per_mol": 0}, {"form": "H₃P₂O₇⁻", "spin": "singlet", "the_ligands'_movable_protons_are_on": {"phosphoryl O": 3}, "conformation": "closed by a hydrogen bond from an acidic OH to another of its oxygens", "free_energy_kJ_per_mol": 3}]}, "its_clusters_with_outer_waters": [{"hydrogen_bonds_given_to_the_outer_waters": 3, "hydrogen_bonds_taken_from_them": 9, "ωB97M-V_charge_on_them_e": -0.02, "ωB97M-V_chemical_potential_less_that_with_no_outer_waters_kJ_per_mol": -65.3}, {"hydrogen_bonds_given_to_the_outer_waters": 3, "hydrogen_bonds_taken_from_them": 8, "ωB97M-V_charge_on_them_e": -0.05, "ωB97M-V_chemical_potential_less_that_with_no_outer_waters_kJ_per_mol": -50.3}, {"hydrogen_bonds_given_to_the_outer_waters": 3, "hydrogen_bonds_taken_from_them": 8, "ωB97M-V_charge_on_them_e": 0.0, "ωB97M-V_chemical_potential_less_that_with_no_outer_waters_kJ_per_mol": -60.3}]}, {"species": "[Ta(H₂P₂O₇)(OH)₃(H₂O)]", "spin": "singlet", "coordination_number": 6, "shape": "distorted octahedral", "opposite_each_other": ["H₂O and OH", "OH and phosphoryl O of H₂P₂O₇", "OH and phosphoryl O of H₂P₂O₇"], "bonds_to_the_centre": [{"donor": "phosphoryl O of H₂P₂O₇", "B3LYP-D4_lengths_Å": [2.066, 2.071], "ωB97M-V_bond_orders": [0.55, 0.53]}, {"donor": "OH", "B3LYP-D4_lengths_Å": [1.9, 1.905, 1.908], "ωB97M-V_bond_orders": [1.01, 1.0, 0.99]}, {"donor": "H₂O", "B3LYP-D4_lengths_Å": [2.244], "ωB97M-V_bond_orders": [0.34]}], "ωB97M-V_charges_e": {"Ta": 2.01, "H₂P₂O₇": -1.18, "OH, on average": -0.33, "H₂O": 0.16}, "the_ligands'_movable_protons_are_on": {"phosphoryl O": 2}, "most_positive_proton": {"on": "O", "ωB97M-V_charge_e": 0.452, "B3LYP-D4_bond_length_Å": 0.975}, "ωB97M-V_levels_eV": {"highest filled": -11.2, "lowest empty": 0.581}, "ωB97M-V_dipole_D": 10.86, "ωB97M-V_SMD_solvation_energy_kJ_per_mol": -177.5, "CCSD_T1_diagnostic": 0.0165, "B3LYP-D4_zero_point_energy_kJ_per_mol": 307.1, "symmetry_number": 1, "searched": {"relaxations by the learned potential": 264, "constitutions ranked by DFT": 32, "forms that DFT began to relax": 9}, "other_forms": [{"form": "[Ta(H₃P₂O₇)(OH)₄(H₂O)]", "spin": "singlet", "shape": "octahedral", "donors": {"phosphoryl O of H₃P₂O₇": 1, "OH": 4, "H₂O": 1}, "the_ligands'_movable_protons_are_on": {"phosphoryl O": 3}, "free_energy_above_it_with_no_outer_waters_kJ_per_mol": {"ωB97M-V": 27.1, "PBE0-D3(BJ)": 24.2, "r²SCAN-D4": 20.9, "LC-ωPBE-D3(BJ)": 29.7}}], "B3LYP-D4_harmonic_wavenumbers_cm⁻¹": "30 56 92 122 126 151 162 186 194 203 212 215 226 250 261 271 285 293 303 316 324 330 355 368 411 447 454 455 471 488 512 528 538 576 630 663 678 704 713 858 874 912 949 997 1016 1034 1056 1194 1265 1610 3325 3727 3735 3780 3790 3808 3814", "B3LYP-D4_atoms_Å": "Ta 0.000 0.000 0.000; O -0.658 -1.123 1.611; P -0.983 -2.527 2.122; O -0.121 -3.112 3.158; O -2.489 -2.539 2.607; O -0.975 -3.473 0.804; P -1.082 -3.045 -0.736; O -0.122 -1.856 -0.900; O -2.474 -2.734 -1.144; O -0.450 -4.324 -1.393; O 0.521 0.664 -1.708; O 1.769 -0.096 0.707; O -2.159 -0.075 -0.606; O -0.546 1.650 0.769; H -3.129 -2.102 2.016; H -0.628 -4.436 -2.344; H 0.738 0.177 -2.517; H 1.991 -0.416 1.595; H -2.811 0.343 -0.019; H -2.520 -0.963 -0.864; H -1.403 2.090 0.867", "its_clusters_with_outer_waters": [{"hydrogen_bonds_given_to_the_outer_waters": 5, "hydrogen_bonds_taken_from_them": 5, "ωB97M-V_charge_on_them_e": 0.41, "B3LYP-D4_bonds_to_the_centre_Å": {"phosphoryl O of H₂P₂O₇": [2.091, 2.093], "OH": [1.855, 1.91, 1.923], "H₂O": [2.241]}, "ωB97M-V_chemical_potential_less_that_with_no_outer_waters_kJ_per_mol": -40.1}], "the_first_cluster's_B3LYP-D4_atoms_Å": "Ta 0.000 0.000 0.000; O -1.093 -0.754 1.615; P -1.394 -2.039 2.393; O -0.471 -2.411 3.481; O -2.876 -1.995 2.886; O -1.376 -3.215 1.253; P -1.369 -3.016 -0.334; O -0.267 -1.976 -0.633; O -2.712 -2.536 -0.811; O -0.954 -4.401 -0.866; O 0.823 0.421 -1.608; O 1.624 -0.333 0.974; O -2.014 0.067 -0.980; O -0.443 1.771 0.564; H -3.575 -1.774 2.168; H -0.897 -4.449 -1.950; H 0.794 0.373 -2.621; H 1.639 -0.587 1.910; H -2.716 0.615 -0.524; H -2.414 -0.840 -1.031; H -1.147 2.023 1.233; O -0.138 3.008 -4.171; H -0.395 3.173 -3.227; H 0.334 3.802 -4.463; O 0.567 0.329 -4.168; H -0.383 0.046 -4.166; H 0.501 1.300 -4.319; O -2.108 -0.156 -3.885; H -2.399 0.652 -4.375; H -2.124 0.091 -2.939; O -1.044 3.433 -1.627; H -2.009 3.368 -1.684; H -0.800 2.836 -0.884; O -4.028 1.123 0.394; H -4.363 0.221 0.635; H -4.754 1.574 -0.062; O 1.160 -2.489 -3.118; H 1.129 -1.688 -3.668; H 0.782 -2.208 -2.261; O -4.512 -1.480 0.973; H -4.005 -1.928 0.255; H -5.393 -1.930 1.035; O -0.812 -4.361 -3.341; H -1.619 -3.825 -3.572; H -0.061 -3.721 -3.440; O -6.940 -2.669 1.246; H -6.861 -3.592 1.537; H -7.456 -2.717 0.425; O -2.413 2.323 2.237; H -3.122 1.963 1.652; H -2.610 3.268 2.331; O -3.016 -2.777 -3.597; H -2.742 -1.867 -3.852; H -3.064 -2.725 -2.618; O -2.523 2.164 -5.280; H -3.239 2.749 -4.989; H -1.695 2.581 -4.939"}], "notes_on_the_results": {"doubts": ["H₃P₂O₇⁻: Other clusters with outer waters were dropped as DFT relaxed them (in 5 attempts, a hydroxide or hydronium ion split off), so any that lasted may be untypical."]}, "run_times": ["a search by a learned potential (OrbMol-v2, with a cheap continuum), with single points by B3LYP-D4 in C-PCM water in PySCF, 2 runs (3 to 14 atoms): 18 to 81 s each on 8 vCPUs (AMD EPYC, Intel Xeon).", "relaxation of the likeliest forms by B3LYP-D4 in C-PCM water, in PySCF, 4 runs (12 to 14 atoms): 63 to 387 s each on 8 vCPUs (AMD EPYC).", "a search by a learned potential (OrbMol-v2, with a cheap continuum), with single points and forces by B3LYP-D4 in C-PCM water in PySCF (20 atoms): 181 s on 8 vCPUs (AMD EPYC).", "relaxation of the likeliest forms by B3LYP-D4 in C-PCM water, in PySCF, 2 runs (3 to 11 atoms): 17 to 43 s each on 4 vCPUs (AMD EPYC, Intel Xeon).", "vibrations by B3LYP-D4 in C-PCM water, in PySCF, 2 runs (3 to 11 atoms): 5 to 230 s each on 4 vCPUs (AMD EPYC, Intel Xeon).", "def2-TZVPD single points in PySCF, in four functionals in SMD water, and in ωB97M-V also in C-PCM and a vacuum, 10 runs (3 to 14 atoms): 11 to 356 s each on 4 vCPUs (AMD EPYC, Intel Xeon).", "vibrations by B3LYP-D4 in C-PCM water, in PySCF, 6 runs (12 to 24 atoms): 103 to 1,098 s each on 16 vCPUs (AMD EPYC).", "a search for forms with more bound waters by a learned potential (OrbMol-v2, with a cheap continuum), with single points by B3LYP-D4 in C-PCM water in PySCF, 2 runs (17 to 24 atoms): 41 to 110 s each on 8 vCPUs (AMD EPYC).", "a search of outer waters by a learned potential (OrbMol-v2, with a cheap continuum), 11 runs (48 to 57 atoms): 508 to 1,056 s each on 32 vCPUs (AMD EPYC, Intel Xeon).", "relaxation with outer waters by B3LYP-D4 in C-PCM water, in PySCF, 14 runs (48 to 50 atoms): 409 to 1,752 s each on 16 vCPUs (AMD EPYC, Intel Xeon).", "a search of outer waters by a learned potential (OrbMol-v2, with a cheap continuum), with a closed-shell stand-in for the centre, 5 runs (50 to 57 atoms): 758 to 1,388 s each on 32 vCPUs (AMD EPYC, Intel Xeon).", "def2-TZVPD single points in PySCF, in three functionals in SMD water, 10 runs (48 to 50 atoms): 755 to 1,238 s each on 16 vCPUs (AMD EPYC, Intel Xeon).", "vibrations with outer waters by B3LYP-D4 in C-PCM water, in PySCF, 13 runs (48 to 57 atoms): 1,272 to 3,586 s each on 32 vCPUs (AMD EPYC, Intel Xeon).", "a search by a learned potential (OrbMol-v2, with a cheap continuum), with single points by B3LYP-D4 in C-PCM water in PySCF (12 atoms): 96 s on 16 vCPUs (AMD EPYC).", "a search by a learned potential (OrbMol-v2, with a cheap continuum), with single points and forces by B3LYP-D4 in C-PCM water in PySCF, 2 runs (12 to 27 atoms): 86 to 748 s each on 16 vCPUs (AMD EPYC, Intel Xeon).", "relaxation of the likeliest forms by B3LYP-D4 in C-PCM water, in PySCF (27 atoms): 1,057 s on 16 vCPUs (Intel Xeon).", "def2-TZVPD single points in PySCF, in four functionals in SMD water, and in ωB97M-V also in C-PCM and a vacuum, 3 runs (21 to 24 atoms): 602 to 1,085 s each on 8 vCPUs (AMD EPYC, Intel Xeon).", "relaxation with outer waters by B3LYP-D4 in C-PCM water, in PySCF, 2 runs (57 atoms): 1,421 to 2,142 s each on 32 vCPUs (AMD EPYC).", "def2-TZVPD single points in PySCF, in three functionals in SMD water (57 atoms): 1,081 s on 32 vCPUs (AMD EPYC)."]}